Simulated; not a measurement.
{"series": "Capture at the levels of Ti_Al–Y_Al in wurtzite AlN", "what_changes": "the charge", "about": "These values are gathered from the members' own records, and the series may have further members that aren't given here. A pair of members is compared in the methods that have both. The methods disagree on it if two put it in opposite orders, each by more than any stated margin, and it's otherwise too close to tell if one is within that margin. Signs are counted likewise. A percentage is null where the mean size is within the margin. Agreement between methods doesn't show that they're right.", "quantities": [{"quantity": "the level above the valence band, in eV", "methods_and_checks": ["DFT, in supercells of 120 to 224 sites, with the screened hybrid HSE06, r²SCAN with 1/ε∞ of exact exchange (DD-r²SCAN), the middle-range hybrid HISS and plain r²SCAN. Each has its own band edges and its own curves, along the line between the two charges' minima. A small v is a vacancy. HSE06's levels passed their lab check, missing 55 measured ones, mostly in Si, Ge and GaN, by 0.13 eV on average (10% of the gap), while HISS's and r²SCAN's failed it. HSE06's differences within a host missed by 0.14 eV, nearly their own mean size, its only three in oxides were about 0.4 eV too shallow, and no gate oxide or silicon nitride was checked."], "members": [{"member": "(+1/0)", "HSE06": 3.53, "DD-r²SCAN": 3.92, "HISS": 3.69, "r²SCAN": 3.18}, {"member": "(0/-1)", "HSE06": 4.85, "DD-r²SCAN": 5.3, "HISS": 5.27, "r²SCAN": 4.3}], "agreement": {"margin": 0.03, "all methods": {"on_each_member's_sign": {"agree": 2, "disagree": 0}, "on_each_pair's_order": {"disagree": 0}}, "DD-r²SCAN against HSE06": {"on_each_member's_sign": {"agree": 2, "disagree": 0}, "on_each_pair's_order": {"disagree": 0}, "mean_difference": 0.42, "mean_absolute_difference_as_percent_of_the_mean_size": 10.0, "mean_absolute_difference_in_changes_between_members_as_percent_of_their_mean_size": 4.5}, "HISS against HSE06": {"on_each_member's_sign": {"agree": 2, "disagree": 0}, "on_each_pair's_order": {"disagree": 0}, "mean_difference": 0.29, "mean_absolute_difference_as_percent_of_the_mean_size": 6.9, "mean_absolute_difference_in_changes_between_members_as_percent_of_their_mean_size": 19.7}, "r²SCAN against HSE06": {"on_each_member's_sign": {"agree": 2, "disagree": 0}, "on_each_pair's_order": {"disagree": 0}, "mean_difference": -0.45, "mean_absolute_difference_as_percent_of_the_mean_size": 10.7, "mean_absolute_difference_in_changes_between_members_as_percent_of_their_mean_size": 15.2}}}, {"quantity": "the mean of the two charges' relaxation energies, in eV", "methods_and_checks": ["DFT, in supercells of 120 to 224 sites, with the screened hybrid HSE06, r²SCAN with 1/ε∞ of exact exchange (DD-r²SCAN), the middle-range hybrid HISS and plain r²SCAN. Each has its own band edges and its own curves, along the line between the two charges' minima. A small v is a vacancy. These missed their lab check: 20 in HSE06, mostly in GaN, were too large by 0.17 eV on average (53% of their mean), as an offset and not a factor, though changes within a host were good to 28%."], "members": [{"member": "(+1/0)", "HSE06": 0.86, "DD-r²SCAN": 0.92, "HISS": 0.97, "r²SCAN": 0.78}, {"member": "(0/-1)", "HSE06": 0.77, "DD-r²SCAN": 0.82, "HISS": 0.87, "r²SCAN": 0.71}], "agreement": {"margin": 0.03, "all methods": {"on_each_member's_sign": {"agree": 2, "disagree": 0}, "on_each_pair's_order": {"disagree": 0}}, "DD-r²SCAN against HSE06": {"on_each_member's_sign": {"agree": 2, "disagree": 0}, "on_each_pair's_order": {"disagree": 0}, "mean_difference": 0.055, "mean_absolute_difference_as_percent_of_the_mean_size": 6.7, "mean_absolute_difference_in_changes_between_members_as_percent_of_their_mean_size": 11.1}, "HISS against HSE06": {"on_each_member's_sign": {"agree": 2, "disagree": 0}, "on_each_pair's_order": {"disagree": 0}, "mean_difference": 0.105, "mean_absolute_difference_as_percent_of_the_mean_size": 12.9, "mean_absolute_difference_in_changes_between_members_as_percent_of_their_mean_size": 11.1}, "r²SCAN against HSE06": {"on_each_member's_sign": {"agree": 2, "disagree": 0}, "on_each_pair's_order": {"disagree": 0}, "mean_difference": -0.07, "mean_absolute_difference_as_percent_of_the_mean_size": 8.6, "mean_absolute_difference_in_changes_between_members_as_percent_of_their_mean_size": 22.2}}}, {"quantity": "the classical barrier to capturing an electron, in eV, where the level is in the gap and the curves give one under 2.5", "methods_and_checks": ["DFT, in supercells of 120 to 224 sites, with the screened hybrid HSE06, r²SCAN with 1/ε∞ of exact exchange (DD-r²SCAN), the middle-range hybrid HISS and plain r²SCAN. Each has its own band edges and its own curves, along the line between the two charges' minima. A small v is a vacancy. These missed their lab check: half of 16 in HSE06 were 0.12 to 2.3 eV where the measured activation energy is under 0.09, so a high one doesn't show that the real capture is slow."], "members": [{"member": "(+1/0)", "note": "HSE06's, DD-r²SCAN's, HISS's and r²SCAN's rest on an extended curve."}, {"member": "(0/-1)", "HSE06": 0.0, "HISS": 0.09, "r²SCAN": 0.0}]}]}